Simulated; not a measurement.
{"formula": "C14H28Co3N6O20P4", "space_group": "P-1", "property": "vacancy", "of": {"defect": "O vacancy", "site": ["O", "2i", 0.0941, 0.193, 0.854], "charge": 0}, "method": {"name": "r²SCAN+rVV10 supercell, relaxed in a fixed cell", "program": "dft", "known_error": "In 25 pure metals the vacancy's energy was 0.3 eV from the measured one on average and up to 1.1 eV off, and O's in twelve oxides 0.8 eV and up to 1.9; no alloy or metallic compound was checked, and of magnetic compounds only two oxides, whose O vacancies were 0.3 and 0.9 eV too high."}, "notes": ["It is in an antiferromagnetic supercell of 150 atoms that repeats every 10.0 Å.", "In the compound the chemical potential of O is at most its element's, and wherever it is lower, the vacancy costs less by as much.", "Only the neutral defect was calculated, though in a crystal with a gap a charged one may cost less.", "An element's sites are numbered in the order in which the structure lists them.", "The remaining notes are on the crystal's structure and ground state.", "Without a U, the gap in r²SCAN+rVV10 of a compound with moments on an open d shell can be several times too narrow.", "r²SCAN+rVV10 can choose the wrong magnetic order, or give one to a crystal that really has none."], "values": {"formation_energy_with_its_atom_put_in_its_element_eV": 2.05, "the_same_with_no_atom_moved_eV": 5.26, "element_as": "O₂ molecules", "change_of_net_moment_muB": 0.0}, "structure": {"cell": {"a": 6.417, "b": 8.969, "c": 12.426, "alpha": 75.86, "beta": 80.57, "gamma": 79.67}, "sites": [["N", "2i", -0.0218, 0.33, 0.3566], ["N", "2i", 0.0443, 0.4249, 0.6531], ["N", "2i", 0.2549, 0.5853, 0.9447], ["H", "2i", 0.0303, 0.5075, 0.8738], ["H", "2i", 0.1218, 0.214, 0.6109], ["H", "2i", 0.0425, 0.2147, 0.354], ["H", "2i", 0.1659, 0.3638, 0.9727], ["H", "2i", 0.1543, 0.7144, 0.3804], ["H", "2i", 0.1946, 0.6994, 0.9114], ["H", "2i", 0.2478, 0.1745, 0.8246], ["H", "2i", 0.2614, 0.4292, 0.3478], ["H", "2i", 0.2984, 0.5851, 0.023], ["H", "2i", 0.3539, 0.6819, 0.6404], ["H", "2i", 0.274, 0.1797, 0.1153], ["H", "2i", 0.383, 0.3624, 0.6518], ["H", "2i", 0.3896, 0.5473, 0.8951], ["H", "2i", 0.4808, 0.8441, 0.9233], ["Co", "1a", 0, 0, 0], ["Co", "2i", 0.4368, 0.0233, 0.2883], ["C", "2i", 0.0107, 0.7276, 0.3403], ["C", "2i", 0.0462, 0.8259, 0.2202], ["C", "2i", 0.0899, 0.4842, 0.9546], ["C", "2i", 0.091, 0.4428, 0.3503], ["C", "2i", 0.2341, 0.6095, 0.6447], ["C", "2i", 0.2493, 0.4545, 0.6501], ["C", "2i", 0.476, 0.0893, 0.4923], ["P", "2i", 0.0244, 0.9708, 0.767], ["P", "2i", 0.3198, 0.7848, 0.145], ["O", "2i", 0.0226, 0.1294, 0.114], ["O", "2i", 0.0941, 0.193, 0.854], ["O", "2i", 0.1132, 0.0513, 0.3151], ["O", "2i", 0.258, 0.9482, 0.7243], ["O", "2i", 0.2924, 0.8849, 0.0265], ["O", "2i", 0.3719, 0.6129, 0.1442], ["O", "2i", 0.4108, 0.1935, 0.1344], ["O", "2i", 0.3981, 0.1654, 0.4053], ["O", "2i", 0.4717, 0.8409, 0.2041], ["O", "2i", 0.5175, 0.1461, 0.5678]], "relaxed_in": "r²SCAN+rVV10", "starting_structure": "a measured one from the Crystallography Open Database"}, "ground_state": {"method": "r²SCAN+rVV10", "program": "dft", "energy_above_hull_meV_per_atom": 176, "magnetic_order": "antiferromagnetic"}, "notes_on_the_results": {"notes": ["Of the sites that DFT relaxed, the cheapest is O2.", "Relaxing moves the nearest atom, H, by 0.52 Å inwards. That counts only the distance from the site, and the whole move is up to 1.15 Å. The distances that shorten by 0.4 Å or more, to under 3.6 Å, are 1 C–H from 2.05 to 1.10 Å, 1 H–P from 2.80 to 2.38 Å, 1 H–P from 3.56 to 2.42 Å, 1 C–H from 2.73 to 2.15 Å, 1 H–N from 2.97 to 2.54 Å, 1 H–O from 3.72 to 2.82 Å and 5 more, which may include new bonds.", "The crystal's gap in r²SCAN+rVV10 is 1.45 eV, and the vacancy leaves no level deep in it, and no free electrons or holes. Its empty levels lie down to about 0.2 eV under the conduction band, and its filled levels lie up to about 0.1 eV above the valence band, so any electrons that it frees lie there or lower.", "A learned potential (PET-OMat) gave DFT its first guess, and found no other low minimum by pushing the atoms around this vacancy. From the undistorted crystal, DFT reached the same energy. Further sites were relaxed only with that potential, which puts O7, O4, O1 and 6 more higher, though it can misrank them."]}, "run_times": {"this_property": ["Choice of a supercell: 1 s on 16 vCPUs (AMD EPYC).", "The learned potential PET-OMat, relaxations of a supercell with a vacancy (149 atoms, 10 defect positions): 8.9 min on 16 vCPUs (AMD EPYC).", "r²SCAN+rVV10 relaxation in a fixed cell, 3 runs (6 k-points, spin-polarised): from 1.8 min (150 atoms, 9 steps) to 2.1 min (149 atoms, 10 steps) on 16 vCPUs (AMD EPYC), summing to 5.9 min.", "r²SCAN+rVV10 single point, 5 runs (spin-polarised): from 37 s (150 atoms, 6 k-points) to 91 s (149 atoms, 12 k-points) on 16 vCPUs (AMD EPYC), summing to 5.7 min.", "Together these used 5.5 vCPU-hours.", "Its runs, timed or not, include those on the perfect crystal, but not any shared ones behind its element's energy."]}}